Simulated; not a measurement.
{"material": "amorphous Si₆₈Zn₁₅Al₁₂La₅ oxide", "family": "silicate glasses and oxynitrides", "design": {"base": "Si", "second": "La", "second_percent": 5, "third": "Al", "third_percent": 12, "fourth": "Zn", "fourth_percent": 15, "nitrogen": 0}, "nominal_atomic_percent": {"Al": 4.34, "La": 1.81, "O": 63.83, "Si": 24.59, "Zn": 5.42}, "method": "One cell of this glass, which learned potentials quenched from the melt and DFT then relaxed. One cell's values scatter about the glass's. Springs kept the hot anions from pairing. So fast a quench leaves more disorder than a real glass has, and the composition may really crystallise or unmix. VASP then calculated the cells in r²SCAN+rVV10 at one k-point, without spin. A cell counts as relaxed if no force is over 0.15 eV/Å. A learned potential proposes how the ions follow a strain or a field, and directions in which it slides are pinned. That can leave one cell's modulus a fifth too high. The moduli are Voigt's averages, an upper bound. Neighbours are counted within 1.32 times the cation's usual distance to its three nearest anions, and their means are over the cations. The mean bond length averages each kind of bond's median. The formation energy is from the elements' crystals and molecules, whose runs had their own cutoff and k-meshes, with no correction. ε∞ and the Born charges are plain r²SCAN's. The spectrum is VASP's r²SCAN+U, with a U of 3 eV on La's 4f shell, in Dudarev's form. It is of independent electrons on a 2×2×2 mesh, with the empty bands raised by HSE06's shift from r²SCAN+U's levels. Tauc's line is fitted where α is 30,000 to 200,000 per cm, and no gap is given where it ends well below the cells' lowest transitions. The index is at 633 nm, from ε∞ in a finite field, with that spectrum's dispersion.", "check_against_measurements": {"summary": "Against measurements on dense films and bulk glasses of oxides and oxynitrides, this method's mean error, and its root-mean-square error in a change, were: density 1% low and 5% (45 cases); Young's modulus 18% low and 21% (29 cases); index 1% high and 3% (34 cases); dielectric constant κ 3% low and 37% (76 cases); Tauc gap 13% low and 23% (31 cases, and 1 with no value). Over amorphous materials of all sorts, they were 1% high and 2% for 50 bond lengths, and 1% high and 13% for 53 coordination numbers. No formation energy or thermal conductivity was compared. Those cases had no U on La, so the Tauc gap and the index with it haven't been compared with measurements.", "properties": {"density": {"bar": "met", "least_change_taken_as_resolved": "12%"}, "Young's modulus": {"bar": "missed, with an error in a change of 21% (23% among films), against a bar of 11% and 64% for predicting no change", "least_change_taken_as_resolved": "26%"}, "refractive index": {"bar": "missed, with an error in a change of 4.1% among films, against a bar of 3.5% and 19% for predicting no change", "least_change_taken_as_resolved": "7%"}, "dielectric constant κ": {"bar": "missed, with an error in a change of 37% (45% among films), against a bar of 15% and 90% for predicting no change", "least_change_taken_as_resolved": "57%"}, "Tauc gap": {"bar": "missed, with an error in a change of 23%, against a bar of 9% and 39% for predicting no change", "least_change_taken_as_resolved": "26%"}, "mean bond length": {"bar": "missed, with an error in a change of 2.7% among films, against a bar of 2% and 22% for predicting no change", "least_change_taken_as_resolved": "4%"}, "mean coordination number": {"bar": "missed, with an error in a change of 13% (15% among films), against a bar of 10% and 69% for predicting no change", "least_change_taken_as_resolved": "17%"}}}, "atoms_in_the_cell": {"Al": 4, "La": 2, "O": 65, "Si": 25, "Zn": 6}, "density_g_per_cm3": 2.889, "youngs_modulus_gpa": 63.499, "mean_coordination": 4.054, "mean_bond_length_angstrom": 1.763, "formation_energy_ev_per_atom": -2.859, "static_dielectric_constant": 5.791, "refractive_index": 1.562, "tauc_gap_ev": 5.641, "bulk_modulus_gpa": 53.145, "shear_modulus_gpa": 24.407, "electronic_dielectric_constant": 2.406, "hse06_gap_between_levels_at_gamma_ev": 5.255, "failures": [], "structure_from_the_learned_potential": {"cubic_cell_side_angstrom": 11.349, "positions_angstrom": {"Al": [[8.91, 0.326, 4.72], [1.724, 9.166, 3.942], [6.455, 6.321, 5.404], [7.503, 3.995, 0.62]], "La": [[10.974, 4.067, 9.343], [3.483, 1.792, 3.281]], "O": [[8.231, 1.29, 6.041], [11.104, 6.334, 8.622], [5.68, 9.836, 5.435], [6.913, 4.668, 5.907], [3.754, 11.221, 1.081], [2.762, 6.872, 7.832], [7.291, 9.637, 9.713], [1.372, 1.549, 1.995], [6.271, 0.348, 1.338], [4.932, 6.837, 1.577], [2.109, 4.643, 9.139], [6.422, 4.635, 1.84], [5.419, 7.436, 6.327], [5.301, 9.633, 8.033], [7.507, 3.068, 7.895], [9.154, 5.156, 3.165], [3.254, 8.765, 4.777], [6.809, 0.466, 8.153], [10.67, 0.633, 4.198], [10.73, 9.37, 10.326], [7.443, 7.01, 2.431], [1.589, 10.542, 11.211], [9.248, 1.363, 8.542], [5.094, 9.014, 3.012], [6.637, 5.639, 8.232], [0.12, 0.239, 9.299], [5.508, 9.302, 0.497], [9.089, 10.027, 5.314], [2.936, 5.771, 4.944], [9.992, 10.755, 1.194], [5.279, 11.272, 10.199], [0.853, 10.028, 5.132], [8.011, 6.907, 4.965], [11.253, 5.88, 1.83], [3.904, 11.182, 4.082], [2.173, 4.0, 2.24], [11.199, 8.425, 1.22], [1.129, 3.102, 11.148], [5.897, 2.194, 3.127], [5.632, 5.793, 3.944], [7.528, 8.772, 7.025], [9.065, 5.245, 7.608], [9.165, 4.708, 0.502], [1.522, 9.364, 8.802], [1.59, 1.283, 5.6], [6.697, 4.443, 10.507], [9.912, 7.648, 3.331], [4.204, 3.409, 4.876], [2.704, 1.898, 8.02], [0.265, 2.761, 7.773], [10.903, 3.377, 1.963], [9.51, 10.141, 7.973], [1.894, 3.708, 6.08], [8.672, 8.526, 0.245], [9.897, 7.832, 6.831], [10.933, 0.404, 6.728], [4.475, 5.727, 9.621], [1.221, 7.525, 3.329], [6.593, 7.13, 10.446], [8.772, 7.417, 9.193], [4.039, 4.779, 7.172], [7.809, 2.412, 1.223], [8.062, 0.682, 3.277], [3.108, 8.673, 1.197], [1.64, 10.266, 2.543]], "Si": [[1.597, 2.334, 6.925], [0.383, 0.183, 5.37], [1.078, 3.045, 1.451], [7.813, 8.198, 10.251], [10.306, 0.189, 8.175], [11.211, 7.398, 2.416], [8.624, 6.696, 3.515], [7.086, 1.428, 2.264], [6.101, 5.721, 9.773], [4.679, 8.426, 1.563], [3.329, 5.478, 8.491], [7.913, 1.518, 7.586], [9.65, 6.765, 8.026], [10.047, 4.741, 1.851], [7.536, 4.59, 7.411], [6.188, 10.601, 9.024], [6.111, 6.074, 2.4], [9.046, 9.243, 6.689], [5.977, 8.939, 6.735], [0.713, 10.18, 9.888], [3.307, 4.395, 5.766], [4.52, 9.757, 4.329], [2.462, 10.181, 1.145], [5.252, 10.911, 0.427], [10.071, 9.357, 0.46]], "Zn": [[11.194, 0.316, 2.287], [1.126, 7.628, 8.478], [2.296, 2.696, 9.64], [2.08, 5.614, 3.229], [6.047, 3.718, 4.254], [3.409, 7.313, 6.073]]}}, "structure_relaxed_by_dft": {"cubic_cell_side_angstrom": 11.314, "positions_angstrom": {"Al": [[8.891, 0.327, 4.699], [1.707, 9.145, 3.965], [6.414, 6.295, 5.359], [7.509, 3.969, 0.563]], "La": [[10.95, 4.078, 9.389], [3.476, 1.795, 3.285]], "O": [[8.19, 1.28, 6.012], [11.082, 6.318, 8.611], [5.677, 9.802, 5.412], [6.901, 4.65, 5.863], [3.738, 11.183, 1.093], [2.743, 6.863, 7.843], [7.263, 9.612, 9.685], [1.379, 1.538, 2.023], [6.261, 0.339, 1.328], [4.874, 6.786, 1.546], [2.101, 4.63, 9.15], [6.422, 4.632, 1.747], [5.393, 7.402, 6.298], [5.263, 9.573, 8.014], [7.437, 3.056, 7.856], [9.104, 5.152, 3.133], [3.235, 8.745, 4.794], [6.747, 0.453, 8.107], [10.645, 0.642, 4.184], [10.736, 9.309, 10.263], [7.396, 7.009, 2.392], [1.571, 10.538, 11.189], [9.173, 1.35, 8.528], [5.055, 8.937, 3.007], [6.612, 5.65, 8.175], [0.106, 0.253, 9.278], [5.485, 9.259, 0.498], [9.066, 9.994, 5.286], [2.94, 5.759, 4.944], [9.991, 10.738, 1.146], [5.241, 11.238, 10.169], [0.842, 10.003, 5.161], [7.962, 6.909, 4.931], [11.225, 5.865, 1.813], [3.888, 11.13, 4.036], [2.168, 3.991, 2.265], [11.197, 8.406, 1.2], [1.14, 3.084, 11.146], [5.905, 2.201, 3.1], [5.615, 5.748, 3.897], [7.51, 8.741, 7.008], [9.039, 5.223, 7.58], [9.17, 4.69, 0.464], [1.57, 9.379, 8.757], [1.588, 1.292, 5.614], [6.713, 4.396, 10.404], [9.874, 7.639, 3.292], [4.193, 3.388, 4.891], [2.719, 1.896, 8.016], [0.266, 2.748, 7.81], [10.865, 3.363, 1.981], [9.497, 10.098, 7.95], [1.87, 3.715, 6.092], [8.669, 8.492, 0.234], [9.884, 7.795, 6.787], [10.861, 0.445, 6.706], [4.468, 5.715, 9.615], [1.22, 7.506, 3.336], [6.59, 7.092, 10.428], [8.746, 7.399, 9.143], [4.026, 4.763, 7.177], [7.813, 2.393, 1.181], [8.061, 0.671, 3.246], [3.069, 8.64, 1.176], [1.613, 10.23, 2.555]], "Si": [[1.593, 2.339, 6.944], [0.38, 0.201, 5.372], [1.079, 3.033, 1.477], [7.796, 8.172, 10.215], [10.256, 0.202, 8.157], [11.19, 7.383, 2.402], [8.576, 6.699, 3.48], [7.086, 1.422, 2.237], [6.092, 5.7, 9.726], [4.637, 8.375, 1.545], [3.315, 5.468, 8.493], [7.853, 1.509, 7.554], [9.633, 6.738, 7.991], [10.019, 4.729, 1.842], [7.508, 4.577, 7.376], [6.143, 10.559, 8.994], [6.08, 6.043, 2.351], [9.027, 9.206, 6.66], [5.959, 8.898, 6.713], [0.733, 10.171, 9.846], [3.291, 4.382, 5.77], [4.506, 9.712, 4.316], [2.437, 10.156, 1.157], [5.231, 10.869, 0.432], [10.065, 9.326, 0.432]], "Zn": [[11.165, 0.304, 2.288], [1.117, 7.636, 8.51], [2.304, 2.688, 9.64], [2.101, 5.615, 3.227], [6.05, 3.675, 4.282], [3.379, 7.299, 6.084]]}}, "run_times": ["melt and quench on the learned potential PET-MAD-S 1.6 (with VASP's single points, to correct its pressure), 6 runs (97 to 102 atoms): 6,066 to 6,807 s each on 4 vCPUs (AMD EPYC).", "r²SCAN+rVV10 relaxation in VASP, 6 runs (97 to 102 atoms): 687 to 1,818 s each on 16 vCPUs (AMD EPYC, Intel Xeon).", "r²SCAN response to a field in VASP, 4 runs (97 to 102 atoms): 995 to 2,555 s each on 16 vCPUs (AMD EPYC, Intel Xeon).", "r²SCAN+rVV10 force constants in VASP, 4 runs (97 to 102 atoms): 909 to 1,674 s each on 16 vCPUs (AMD EPYC).", "r²SCAN+rVV10 elastic constants in VASP, 6 runs (97 to 102 atoms): 2,084 to 2,802 s each on 16 vCPUs (AMD EPYC).", "HSE06 levels in VASP, 4 runs (97 to 102 atoms): 167 to 378 s each on 16 vCPUs (AMD EPYC, Intel Xeon).", "r²SCAN+U levels in VASP, 4 runs (97 to 102 atoms): 128 to 223 s each on 4 vCPUs (AMD EPYC, Intel Xeon).", "r²SCAN+U optical spectrum in VASP, 4 runs (97 to 102 atoms): 525 to 1,023 s each on 16 vCPUs (AMD EPYC, Intel Xeon)."]}